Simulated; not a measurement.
{"formula": "MnInTiTe3", "space_group": "P2_1/m", "property": "band gap", "method": {"name": "HSE06, without phonons or spin–orbit coupling, but for the values that name the coupling", "program": "dft", "known_error": "In our tests on 44 magnetic insulators of 3d metals, HSE06 missed the measured gap, mostly an edge of absorption, by 0.7 eV on average, and was usually too wide."}, "notes": ["Whether the gap is direct is judged in the zone of the magnetic cell, which is twice as large as the crystal's primitive cell and folds its bands.", "HSE06 can hold up moments and open a false gap in a compound that is really a metal, as many with one d electron or a mixed valence are.", "That is with the moments along c, and is only an estimate, since a magnet's band edges may be other states in the two methods.", "The remaining notes are on the crystal's structure and ground state.", "r²SCAN+rVV10 can choose the wrong magnetic order, or give one to a crystal that really has none."], "caution": "The crystal's structure or ground state is in some doubt; see the notes after the results.", "structure": {"cell": {"a": 4.073, "b": 10.775, "c": 7.662, "beta": 103.91}, "sites": [["Mn", "2e", 0.4873, 0.25, 0.0765], ["In", "2e", 0.2051, 0.25, 0.4816], ["Ti", "2a", 0, 0, 0], ["Te", "2e", 0.8918, 0.25, 0.8462], ["Te", "4f", 0.3678, 0.5424, 0.7353]], "relaxed_in": "r²SCAN+rVV10", "starting_structure": "a calculated one from the Open Quantum Materials Database"}, "values": {"band_gap_eV": 0.79, "gap_type": "indirect", "least_direct_gap_eV": 0.85, "band_gap_with_spin_orbit_eV": 0.73}, "ground_state": {"method": "r²SCAN+rVV10", "program": "dft", "energy_above_hull_meV_per_atom": 68, "band_gap_eV": 0.3, "band_gap_with_spin_orbit_eV": 0.24, "magnetic_order": "antiferromagnetic"}, "notes_on_the_results": {"notes": ["The gap with spin–orbit coupling is HSE06's, less the 0.06 eV that the coupling takes from the gap in r²SCAN+rVV10 on this structure.", "The coupling changes the ground state's gap by at most a third, and on average narrows its direct gaps by under a third of the least one, so the bands are taken not to be inverted by it.", "The remaining notes are on the crystal's structure and ground state.", "The crystal's relaxation began in space group Cmcm with 12 atoms in the primitive cell, and didn't keep that symmetry.", "The ground state's band edges weren't searched for again with spin–orbit coupling, so its gap with that may be too wide.", "Calculated moments can open a gap as narrow as this crystal's in one that is really a metal, as r²SCAN's do in TaSe₂, though a real gap may also be wider."]}, "run_times": {"this_property": ["HSE06 single point with band energies, 4 runs (24 atoms, 12 k-points, spin-polarised): from 79 s (bands at 10 k-points) to 2.6 min (bands at 14 k-points) on 32 vCPUs, summing to 8.3 min.", "PBEsol+U single point, 2 runs (24 atoms, 4 k-points, spin-polarised): 22 to 31 s each on 4 vCPUs (Intel Xeon).", "PBEsol+U search for the lowest filling of the orbitals (24 atoms, 4 k-points, spin-polarised, light settings): 6.2 min on 4 vCPUs (Intel Xeon).", "Together these used 4.9 vCPU-hours."]}}